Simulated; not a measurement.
{"formula": "Cs3CdH5", "space_group": "I4/mcm", "property": "band gap", "method": {"name": "HSE06, without phonons or spin–orbit coupling, but for the values that name the coupling", "program": "dft", "known_error": "In our tests on 150 semiconductors to which it gave 1 to 4 eV, HSE06 missed the measured gap by 0.3 eV on average, and was up to about 1 eV too narrow in ionic ones."}, "structure": {"cell": {"a": 8.376, "c": 12.7}, "sites": [["Cs", "4a", 0, 0, 0.25], ["Cs", "8h", 0.1797, 0.6797, 0], ["Cd", "4b", 0, 0.5, 0.25], ["H", "4c", 0, 0, 0], ["H", "16l", 0.1243, 0.6243, 0.3365]], "relaxed_in": "r²SCAN", "starting_structure": "a calculated one from the Materials Project"}, "values": {"band_gap_eV": 3.63, "gap_type": "direct", "valence_top_at": "Γ", "conduction_bottom_at": "Γ", "least_direct_gap_eV": 3.63, "band_gap_with_spin_orbit_eV": 3.63}, "ground_state": {"method": "r²SCAN", "program": "dft", "energy_above_hull_meV_per_atom": 0, "band_gap_eV": 3.06, "magnetic_order": "none"}, "notes_on_the_results": {"notes": ["Spin–orbit coupling doesn't change the gap in r²SCAN on this structure, and so is taken not to change HSE06's."]}, "run_times": {"this_property": ["HSE06 single point (18 atoms, 16 k-points): 12 s on 16 vCPUs (AMD EPYC).", "r²SCAN+SOC single point with band energies (18 atoms, 3×3×3 k-mesh, with a search for the band edges over many further k-points): 10 s on 16 vCPUs (AMD EPYC).", "Together these used 5.9 vCPU-minutes.", "Of these, the runs added for a study of the band edges with spin–orbit coupling (methods run: r²SCAN+SOC) used 2.7 vCPU-minutes.", "A calculation may also rest on runs that weren't added for it."]}}